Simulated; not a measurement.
{"material": "Sb(0001) on LaAlO₃(11−20) (rhombohedral perovskite structure)", "family": "metal films on oxides and halides", "design": {"metal": "Sb(0001)", "substrate": "LaAlO3(11-20)"}, "interface": "Sb(0001) on LaAlO₃(11−20) (rhombohedral perovskite structure)", "metal_structure": "α-arsenic", "model": "A clean film on a clean face, at 0 K. It is strained to a common cell with at least six of its atoms to a layer, and never to a smaller one or a multiple of that, even where the two lattices match, so it usually meets the face at many different sites. The work of adhesion is the work to part them, or twice the metal's surface energy if that is less. The contact angle follows from it by the Young–Dupré equation.", "method": "r²SCAN+rVV10 with PAW at 450 eV, in the DFT code. The learned potential PET-MAD searched for the face's reconstruction and the film's placing, and DFT relaxed the lowest that it found, with the ceramic's lower half held and the film's outer layers rigid. There is no dipole correction. Each material's crystal and surface energy, and an insulator's band edges, were calculated once beforehand, and aren't among this design's timed runs.", "check_against_measurements": {"summary": "The work of adhesion was compared with published wetting, mostly read at second hand (Harding 1970, Ogino 1973, Li 1992, Gladkikh 2015, and others). Nearly all is of liquid drops, whose works were divided by 0.78, the median ratio of the liquids' measured tensions to the calculated surface energies. On 46 pairs, changes were 0.73 J/m² off, against 0.84 for predicting none, but changes of substrate alone were no better than predicting none, and Fe, Co and Ni on silica came out about 1 J/m² too low. So the least change is supported only for a change of metal. A single contact angle, fitted to all pairs, does better, at 0.60. Pairs that reacted in the laboratory were left out, though some are allowed here, such as Ti on MgO. The angle was not scored, and the height and the barrier are unchecked. Three pairs that were found later, on Y₂O₃ and BaTiO₃, were missed by 0.4 to 0.6 J/m², and leave those figures nearly as they are. Only 16 of the listed crystals were compared, so the rest are unchecked, as are films of Sb, Bi and compounds.", "properties": {"work of adhesion": {"bar": "missed, with an error in a change of 0.73 J/m² where at most 0.45 was allowed, and 73% of signs right where 80% were needed", "least_change_taken_as_resolved": "0.8 J/m²"}}, "failed": {"a work of adhesion's change between two substrates": "an error in a change of 0.68 J/m², against a bar of 0.45 and 0.60 for predicting no change"}}, "known_limit": "The work to part is the strained film's, while the metal's surface energy is the unstrained one. The contact angle, the cap on the work of adhesion and any interface energy therefore mix the two, and may be biased where the strain changes the film's area by over 5%, as it does in this cell. The size of that bias wasn't calculated.", "warnings": ["To fit the cell, the film is strained by over 7% in one direction, far more than a thick film would hold. The work to part is that strained film's, while the metal's surface energy, which sets the contact angle and caps the work of adhesion, is the unstrained one."], "work_of_adhesion_J_per_m2": 0.4, "work_to_part_J_per_m2": 0.4, "work_to_part_before_sides_relax_J_per_m2": 0.41, "work_to_part_by_PET_MAD_J_per_m2": 0.25, "given_back_as_sides_relax_J_per_m2": {"film": 0.01, "ceramic": 0.01}, "contact_angle_degrees": 72, "metal_surface_energy_J_per_m2": 0.3, "ceramic_surface_energy_mean_of_both_faces_J_per_m2": 1.86, "first_layer_above_highest_ceramic_atom_angstrom": 2.58, "first_layer_to_nearest_ceramic_atom": {"Sb–O": {"least_angstrom": 3.26, "mean_angstrom": 3.35, "film_atoms": 8, "film_atoms_near_the_least": 8, "near_means_within_angstrom": 0.35}, "Sb–La": {"least_angstrom": 3.55, "mean_angstrom": 3.83, "film_atoms": 8, "film_atoms_near_the_least": 6, "near_means_within_angstrom": 0.35}, "Sb–Al": {"least_angstrom": 4.1, "mean_angstrom": 4.37, "film_atoms": 8, "film_atoms_near_the_least": 4, "near_means_within_angstrom": 0.35}}, "in_the_top_angstrom_of_a_cell_of_the_bare_face": "3 O and 2 La", "area_angstrom2": 121.3, "film_principal_strains": [0.0091, -0.074], "angle_as_laid_between_film_shortest_in_plane_bond_and_face_shortest_repeat_degrees": 0.0, "k_mesh": [4, 2, 1], "electron_barrier_with_HSE06_edges_eV": 2.0, "ceramic_HSE06_gap_on_its_mesh_eV": 5.29, "barrier_range_over_the_middle_atoms_eV": 0.26, "barrier_definition": "The bulk's HSE06 conduction edge, lined up on the electrostatic potential at the slab's middle atoms, less the slab's r²SCAN+rVV10 Fermi level. The range is the span of those atoms' line-ups. That span is between single sites of a thin, relaxed slab, and isn't the mean's error. In 173 test designs the innermost atoms alone moved the mean by at most about 0.25 eV.", "bulk_HSE06_and_r2SCAN_edges_seconds_on_16_CPUs": 36, "crystals": ["LaAlO₃ is indexed in R-3c, with a = 5.353 Å, c = 13.077 Å, as DFT relaxed it. It started from the Crystallography Open Database's entry 1521190, which PET-MAD relaxed first.", "Sb is indexed in R-3m, with a = 4.328 Å, c = 11.344 Å, as DFT relaxed it. It started from the Crystallography Open Database's entry 9009655, which PET-MAD relaxed first."], "structure_relaxed_by_PET_MAD": {"cell_angstrom": [[-7.564, 0.0, 0.0], [0.041, -16.031, 0.0], [0.0, 0.0, 33.182]], "elements": ["O", "O", "O", "O", "O", "O", "O", "O", "O", "La", "La", "La", "La", "La", "La", "Al", "Al", "Al", "Al", "Al", "Al", "O", "O", "O", "O", "O", "O", "O", "O", "O", "O", "O", "O", "O", "O", "O", "O", "O", "O", "La", "La", "La", "La", "La", "La", "Al", "Al", "Al", "Al", "Al", "Al", "O", "O", "O", "O", "O", "O", "O", "O", "O", "O", "O", "O", "O", "O", "O", "O", "O", "O", "La", "La", "La", "La", "La", "La", "Al", "Al", "Al", "Al", "Al", "Al", "O", "O", "O", "O", "O", "O", "O", "O", "O", "O", "O", "O", "O", "O", "O", "O", "O", "O", "La", "La", "La", "La", "La", "La", "Al", "Al", "Al", "Al", "Al", "Al", "O", "O", "O", "O", "O", "O", "O", "O", "O", "Sb", "Sb", "Sb", "Sb", "Sb", "Sb", "Sb", "Sb", "Sb", "Sb", "Sb", "Sb", "Sb", "Sb", "Sb", "Sb", "Sb", "Sb", "Sb", "Sb", "Sb", "Sb", "Sb", "Sb", "Sb", "Sb", "Sb", "Sb", "Sb", "Sb", "Sb", "Sb", "Sb", "Sb", "Sb", "Sb", "Sb", "Sb", "Sb", "Sb", "Sb", "Sb", "Sb", "Sb", "Sb", "Sb", "Sb", "Sb"], "positions_angstrom": [[-3.779, -9.016, 5.5], [-3.793, -3.673, 5.5], [-3.766, -14.36, 5.5], [-7.526, -7.019, 5.5], [-7.539, -1.675, 5.5], [-7.512, -12.362, 5.5], [-1.878, -5.346, 6.412], [-1.891, -0.002, 6.412], [-1.864, -10.689, 6.412], [-1.871, -8.017, 6.418], [-1.884, -2.674, 6.418], [-1.857, -13.361, 6.418], [-5.652, -8.018, 6.457], [-5.666, -2.674, 6.457], [-5.639, -13.361, 6.457], [0.009, -10.907, 6.594], [-0.005, -5.563, 6.594], [-0.018, -0.22, 6.594], [-3.737, -10.471, 6.594], [-3.751, -5.128, 6.594], [-3.724, -15.815, 6.594], [-5.646, -10.688, 6.539], [-5.66, -5.345, 6.539], [-5.673, -0.001, 6.539], [-3.713, -6.776, 7.615], [-3.727, -1.433, 7.615], [-3.7, -12.12, 7.615], [-0.029, -9.258, 7.616], [-0.043, -3.914, 7.616], [-0.016, -14.601, 7.616], [-0.05, -6.543, 8.091], [-0.064, -1.2, 8.091], [-0.037, -11.887, 8.091], [-3.692, -9.49, 8.091], [-3.705, -4.147, 8.091], [-3.678, -14.834, 8.091], [-5.653, -8.016, 9.063], [-5.666, -2.672, 9.063], [-5.639, -13.36, 9.063], [-5.646, -10.688, 9.209], [-5.66, -5.345, 9.209], [-5.673, -0.001, 9.209], [-1.864, -10.688, 9.22], [-1.877, -5.345, 9.22], [-1.891, -0.001, 9.22], [-3.774, -8.01, 9.187], [-3.788, -2.667, 9.187], [-3.761, -13.354, 9.187], [-7.531, -8.022, 9.187], [-7.544, -2.679, 9.187], [-7.517, -13.366, 9.187], [-1.871, -8.016, 9.292], [-1.884, -2.672, 9.292], [-1.857, -13.359, 9.292], [-7.434, -9.426, 10.464], [-7.448, -4.082, 10.464], [-7.42, -14.769, 10.464], [-3.871, -6.605, 10.464], [-3.884, -1.261, 10.464], [-3.857, -11.948, 10.464], [-7.441, -6.754, 10.614], [-7.454, -1.411, 10.614], [-7.427, -12.098, 10.614], [-3.864, -9.277, 10.614], [-3.878, -3.933, 10.614], [-3.85, -14.62, 10.614], [-1.878, -5.356, 11.788], [-1.892, 0.002, 11.786], [-1.865, -10.684, 11.788], [-1.871, -8.015, 11.856], [-1.887, -2.672, 11.848], [-1.862, -13.358, 11.854], [-5.656, -8.014, 11.863], [-5.668, -2.671, 11.866], [-5.644, -13.358, 11.866], [-7.527, -10.691, 11.896], [-7.538, -5.347, 11.896], [-7.553, -0.004, 11.895], [-3.767, -10.685, 11.895], [-3.78, -5.342, 11.894], [-3.755, -16.028, 11.895], [-5.646, -10.694, 12.017], [-5.659, -5.334, 12.019], [-5.674, -0.006, 12.021], [-3.712, -6.826, 12.99], [-3.697, -1.475, 12.996], [-3.685, -12.162, 12.998], [-0.032, -9.214, 12.996], [-0.075, -3.866, 12.992], [-0.037, -14.558, 12.996], [-3.709, -9.467, 13.484], [-3.702, -4.119, 13.476], [-3.704, -14.808, 13.476], [-0.018, -6.571, 13.474], [-0.052, -1.227, 13.478], [-0.036, -11.913, 13.478], [-5.65, -8.023, 14.553], [-5.66, -2.677, 14.501], [-5.652, -13.356, 14.517], [-5.651, -10.683, 14.627], [-5.652, -5.352, 14.633], [-5.682, 0.005, 14.636], [-1.872, -10.692, 14.691], [-1.87, -5.333, 14.675], [-1.896, -0.003, 14.669], [-3.738, -7.821, 14.48], [-3.756, -2.476, 14.482], [-3.741, -13.17, 14.482], [0.007, -8.214, 14.482], [-0.004, -2.868, 14.481], [0.006, -13.552, 14.481], [-1.863, -8.014, 14.632], [-1.881, -2.667, 14.686], [-1.87, -13.369, 14.655], [-7.542, -9.657, 15.608], [-7.5, -4.31, 15.597], [-7.514, -14.987, 15.611], [-3.757, -6.38, 15.597], [-3.828, -1.034, 15.606], [-3.79, -11.737, 15.613], [-5.649, -6.314, 18.17], [-9.43, -4.346, 18.168], [-5.534, -10.293, 18.194], [-9.404, -8.322, 18.101], [-5.501, -14.369, 18.07], [-9.294, -12.296, 18.095], [-5.597, -18.375, 18.072], [-9.306, -16.38, 18.182], [-10.743, -6.357, 19.723], [-6.965, -4.296, 19.719], [-10.624, -10.347, 19.73], [-6.955, -8.335, 19.716], [-10.612, -14.311, 19.654], [-6.829, -12.376, 19.658], [-10.714, -18.35, 19.692], [-6.818, -16.338, 19.692], [-8.365, -6.335, 22.39], [-4.588, -4.331, 22.39], [-8.355, -10.343, 22.39], [-4.578, -8.339, 22.39], [-8.345, -14.35, 22.39], [-4.568, -12.347, 22.39], [-8.335, -18.358, 22.39], [-4.558, -16.354, 22.39], [-5.844, -6.335, 23.901], [-9.631, -4.331, 23.901], [-5.834, -10.343, 23.901], [-9.621, -8.339, 23.901], [-5.824, -14.35, 23.901], [-9.611, -12.347, 23.901], [-5.813, -18.358, 23.901], [-9.6, -16.354, 23.901], [-10.887, -6.335, 26.172], [-7.11, -4.331, 26.172], [-10.876, -10.343, 26.172], [-7.1, -8.339, 26.172], [-10.866, -14.35, 26.172], [-7.089, -12.347, 26.172], [-10.856, -18.358, 26.172], [-7.079, -16.354, 26.172], [-8.365, -6.335, 27.682], [-4.588, -4.331, 27.682], [-8.355, -10.343, 27.682], [-4.578, -8.339, 27.682], [-8.345, -14.35, 27.682], [-4.568, -12.347, 27.682], [-8.335, -18.358, 27.682], [-4.558, -16.354, 27.682]]}, "structure_relaxed_by_DFT": {"cell_angstrom": [[-7.564, 0.0, 0.0], [0.041, -16.031, 0.0], [0.0, 0.0, 33.182]], "elements": ["O", "O", "O", "O", "O", "O", "O", "O", "O", "La", "La", "La", "La", "La", "La", "Al", "Al", "Al", "Al", "Al", "Al", "O", "O", "O", "O", "O", "O", "O", "O", "O", "O", "O", "O", "O", "O", "O", "O", "O", "O", "La", "La", "La", "La", "La", "La", "Al", "Al", "Al", "Al", "Al", "Al", "O", "O", "O", "O", "O", "O", "O", "O", "O", "O", "O", "O", "O", "O", "O", "O", "O", "O", "La", "La", "La", "La", "La", "La", "Al", "Al", "Al", "Al", "Al", "Al", "O", "O", "O", "O", "O", "O", "O", "O", "O", "O", "O", "O", "O", "O", "O", "O", "O", "O", "La", "La", "La", "La", "La", "La", "Al", "Al", "Al", "Al", "Al", "Al", "O", "O", "O", "O", "O", "O", "O", "O", "O", "Sb", "Sb", "Sb", "Sb", "Sb", "Sb", "Sb", "Sb", "Sb", "Sb", "Sb", "Sb", "Sb", "Sb", "Sb", "Sb", "Sb", "Sb", "Sb", "Sb", "Sb", "Sb", "Sb", "Sb", "Sb", "Sb", "Sb", "Sb", "Sb", "Sb", "Sb", "Sb", "Sb", "Sb", "Sb", "Sb", "Sb", "Sb", "Sb", "Sb", "Sb", "Sb", "Sb", "Sb", "Sb", "Sb", "Sb", "Sb"], "positions_angstrom": [[-3.779, -9.016, 5.5], [-3.793, -3.673, 5.5], [-3.766, -14.36, 5.5], [-7.526, -7.019, 5.5], [-7.539, -1.675, 5.5], [-7.512, -12.362, 5.5], [-1.878, -5.346, 6.412], [-1.891, -0.002, 6.412], [-1.864, -10.689, 6.412], [-1.871, -8.017, 6.418], [-1.884, -2.674, 6.418], [-1.857, -13.361, 6.418], [-5.652, -8.018, 6.457], [-5.666, -2.674, 6.457], [-5.639, -13.361, 6.457], [0.009, -10.907, 6.594], [-0.005, -5.563, 6.594], [-0.018, -0.22, 6.594], [-3.737, -10.471, 6.594], [-3.751, -5.128, 6.594], [-3.724, -15.815, 6.594], [-5.646, -10.688, 6.539], [-5.66, -5.345, 6.539], [-5.673, -0.001, 6.539], [-3.713, -6.776, 7.615], [-3.727, -1.433, 7.615], [-3.7, -12.12, 7.615], [-0.029, -9.258, 7.616], [-0.043, -3.914, 7.616], [-0.016, -14.601, 7.616], [-0.05, -6.543, 8.091], [-0.064, -1.2, 8.091], [-0.037, -11.887, 8.091], [-3.692, -9.49, 8.091], [-3.705, -4.147, 8.091], [-3.678, -14.834, 8.091], [-5.653, -8.016, 9.063], [-5.666, -2.672, 9.063], [-5.639, -13.36, 9.063], [-5.646, -10.688, 9.209], [-5.66, -5.345, 9.209], [-5.673, -0.001, 9.209], [-1.864, -10.688, 9.22], [-1.877, -5.345, 9.22], [-1.891, -0.001, 9.22], [-3.774, -8.01, 9.187], [-3.788, -2.667, 9.187], [-3.761, -13.354, 9.187], [-7.531, -8.022, 9.187], [-7.544, -2.679, 9.187], [-7.517, -13.366, 9.187], [-1.871, -8.016, 9.292], [-1.884, -2.672, 9.292], [-1.857, -13.359, 9.292], [-7.434, -9.426, 10.464], [-7.448, -4.082, 10.464], [-7.42, -14.769, 10.464], [-3.871, -6.605, 10.464], [-3.884, -1.261, 10.464], [-3.857, -11.948, 10.464], [-7.441, -6.754, 10.614], [-7.454, -1.411, 10.614], [-7.427, -12.098, 10.614], [-3.864, -9.277, 10.614], [-3.878, -3.933, 10.614], [-3.85, -14.62, 10.614], [-1.877, -5.349, 11.783], [-1.892, 0.004, 11.781], [-1.865, -10.682, 11.785], [-1.869, -8.015, 11.862], [-1.884, -2.674, 11.857], [-1.859, -13.36, 11.859], [-5.652, -8.015, 11.87], [-5.665, -2.673, 11.87], [-5.64, -13.36, 11.868], [-7.525, -10.69, 11.894], [-7.537, -5.347, 11.896], [-7.553, -0.004, 11.894], [-3.769, -10.684, 11.894], [-3.779, -5.341, 11.896], [-3.755, -16.028, 11.894], [-5.647, -10.693, 12.015], [-5.658, -5.338, 12.018], [-5.674, -0.006, 12.017], [-3.706, -6.824, 12.987], [-3.7, -1.476, 12.99], [-3.683, -12.163, 12.99], [-0.032, -9.21, 12.989], [-0.066, -3.864, 12.988], [-0.03, -14.555, 12.988], [-3.713, -9.461, 13.475], [-3.706, -4.115, 13.474], [-3.709, -14.803, 13.469], [-0.025, -6.572, 13.475], [-0.056, -1.228, 13.474], [-0.04, -11.916, 13.471], [-5.65, -8.018, 14.543], [-5.661, -2.671, 14.5], [-5.652, -13.343, 14.51], [-5.65, -10.687, 14.635], [-5.651, -5.35, 14.64], [-5.678, 0.005, 14.632], [-1.87, -10.695, 14.679], [-1.869, -5.337, 14.687], [-1.896, -0.001, 14.678], [-3.74, -7.813, 14.48], [-3.755, -2.466, 14.481], [-3.741, -13.16, 14.477], [0.004, -8.223, 14.481], [-0.006, -2.875, 14.479], [0.007, -13.56, 14.475], [-1.867, -8.018, 14.626], [-1.881, -2.669, 14.672], [-1.87, -13.376, 14.639], [-7.539, -9.666, 15.592], [-7.5, -4.314, 15.586], [-7.508, -14.99, 15.596], [-3.757, -6.373, 15.588], [-3.822, -1.024, 15.592], [-3.782, -11.729, 15.598], [-5.639, -6.32, 18.253], [-9.424, -4.349, 18.249], [-5.491, -10.268, 18.21], [-9.366, -8.289, 18.183], [-5.447, -14.366, 18.069], [-9.241, -12.304, 18.097], [-5.566, -18.406, 18.139], [-9.267, -16.403, 18.2], [-10.726, -6.352, 19.806], [-6.947, -4.302, 19.792], [-10.58, -10.361, 19.738], [-6.913, -8.352, 19.788], [-10.557, -14.316, 19.651], [-6.77, -12.372, 19.647], [-10.681, -18.338, 19.755], [-6.775, -16.328, 19.696], [-8.381, -6.336, 22.334], [-4.605, -4.332, 22.334], [-8.371, -10.343, 22.334], [-4.594, -8.339, 22.334], [-8.361, -14.351, 22.334], [-4.584, -12.347, 22.334], [-8.351, -18.358, 22.334], [-4.574, -16.355, 22.334], [-5.86, -6.336, 23.844], [-9.647, -4.332, 23.844], [-5.85, -10.343, 23.844], [-9.637, -8.339, 23.844], [-5.84, -14.351, 23.844], [-9.627, -12.347, 23.844], [-5.83, -18.358, 23.844], [-9.616, -16.355, 23.844], [-10.903, -6.336, 26.115], [-7.126, -4.332, 26.115], [-10.892, -10.343, 26.115], [-7.116, -8.339, 26.115], [-10.882, -14.351, 26.115], [-7.106, -12.347, 26.115], [-10.872, -18.358, 26.115], [-7.095, -16.355, 26.115], [-8.381, -6.336, 27.625], [-4.605, -4.332, 27.625], [-8.371, -10.343, 27.625], [-4.594, -8.339, 27.625], [-8.361, -14.351, 27.625], [-4.584, -12.347, 27.625], [-8.351, -18.358, 27.625], [-4.574, -16.355, 27.625]]}, "run_times": ["search of a film's placings with PET-MAD (168 atoms): 110 s on 16 vCPUs (Intel Xeon).", "r²SCAN+rVV10 relaxation of a slab, 5 runs (48 to 168 atoms): 39 to 663 s each on 16 vCPUs (AMD EPYC, Intel Xeon).", "r²SCAN+rVV10 levels of a slab (168 atoms): 134 s on 16 vCPUs (AMD EPYC)."]}